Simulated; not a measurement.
{"material": "amorphous Nb₂O₅", "defect": "Hf in place of Nb", "method": "These results are calculated by density functional theory, in the hybrid HSE06 unless a key names another functional. The film is modelled by 6 periodic cells, with no surface, which were chosen from 8 for a low energy and a wide gap. First the learned potential PET-MAD-S 1.6 quenched them from the melt at about 60 K/ps, with springs to keep hot anions from pairing. r²SCAN then aged each by keeping whichever of over 100 local disturbances lowered it, and r²SCAN+rVV10 relaxed it to zero stress. Plain r²SCAN then relaxed its atoms once more. Each site is a random Nb atom of a cell. The film only relaxes about the defect, and isn't melted or annealed with it, so an impurity that was there during growth may be bonded otherwise. Our plane-wave PAW DFT code relaxed each charge at fixed volume and spin, first in r²SCAN (500 eV) from distorted starts and from the neighbouring charges' structures, and then in HSE06 (450 eV) from the best of those, at Γ. Spin–orbit coupling and zero-point motion are left out. Charged cells have Kumagai and Oba's correction, and vertical levels that of Gake et al., both in our own code, with the film's dielectric constants from perturbation theory in r²SCAN, at Γ in one to three of its cells.", "known_error": "In our tests, mostly on vacancies, H and main-group guests in oxides and nitrides, a site's thermodynamic level in HSE06 moved by 0.05 eV in VASP at the same structures (root mean square), by 0.2 in a cell four times as large, and by 0.2 with 60% more starts, which moved a mean of six sites by 0.1. Most hardly moved, and a few by 1 eV or more. Those starts moved HSE06's vertical levels by 0.4 eV, and formation energies in both HSE06 and r²SCAN by 0.2, apart from two sites in Si₃N₄. Where we compared them, HSE06's gaps of such cells lay from about 1.5 eV under measured ones (SiO₂ and AlN) to about 1 over (Nb₂O₅), so whether a level near an edge is in a real film's gap isn't settled.", "check_against_measurements": "In HSE06, eleven vertical levels in amorphous oxides were 0.9 eV from measured absorption, photoemission and detrapping energies (root mean square), which misses our bar of 0.6, though an absorption also has the attraction that these leave out. The error in a change was 1.2 eV, against 2.1 for predicting none. HSE06's thermodynamic levels in two silicate glasses failed against redox potentials in melts: under 80% of pairs were in order, and changes were worse than predicting none. A melt compensates each charge and these cells don't, and the errors follow the defect's charge, by about 1 eV for each unit.", "warnings": ["Some of these results are doubtful; see the notes after them."], "definitions": "A level is the Fermi level at which two relaxed charges are equal in energy, whatever barrier lies between them. A vertical level keeps the atoms of its first charge, and has no attraction between electron and hole. Each method's edges are its own highest filled and lowest empty levels of the same cell with nothing added. They can be tail states, and they and the film's own traps can lie on the miscoordinated atoms that a fast quench leaves. U is the level at which a charge gains an electron less that at which it loses one. It is given only at sites where every carrier is on or beside the defect, and the spin on the Hf changes in both steps with no bond between anions made or broken, so its mean needn't be the difference of the mean levels. A carrier counts as spread if under about half of it lies in a sphere of 15 atoms' volume. So small a cell can't hold a shallow, hydrogen-like state. A state with no unpaired electron is spin-restricted. Each method has its own state of each charge, which is the lowest that it found, except that one with a spread carrier has to be 0.7 eV lower to count, and one with a carrier trapped elsewhere 0.5 eV. Charges that weren't tried can be lower, as the film itself can trap further carriers. A bond is any contact within 0.45 Å of the covalent radii's sum that no third atom bridges at over 80°. Formation energies have the Fermi level at the method's own valence edge, and exchange atoms with hcp Hf and bcc Nb. They leave out what the glass itself gained, where undoing the defect shows a gain. If the Hf held all the change, its formal valence would be the charge plus 5. An atom's spin or share is that in its Voronoi cell.", "charges_tried": ["0", "−1", "−2"], "site": "4 of 6", "place_angstrom": [5.19, 1.92, 3.35], "bonds_of_the_Nb_that_was_there_in_r2scan": "O at 1.81, O at 1.91, O at 1.96, O at 1.99, O at 2.03, O at 2.33 Å", "the_host_cells_atoms_by_number_of_bonds_in_r2scan": {"Nb": {"5": 10, "6": 20}, "O": {"2": 56, "3": 18, "4": 1}}, "structure_before_relaxing_made_from_the_r2scan_host": {"lattice_angstrom": [[11.146, -0.055, -0.08], [-0.055, 11.798, -0.099], [-0.082, -0.099, 11.873]], "positions_angstrom": {"Nb1": [10.47, 2.58, 9.52], "Nb2": [3.68, 3.13, -0.03], "Nb3": [6.65, 0.6, 6.44], "Nb4": [0.26, 9.41, 7.47], "Nb5": [9.34, 5.57, 2.59], "Nb6": [10.39, 7.79, 9.98], "Nb7": [5.37, 7.51, 9.48], "Nb8": [9.34, 8.76, 0.7], "Nb9": [3.93, 10.33, 2.14], "Nb10": [6.55, 10.57, 11.23], "Nb11": [3.1, 10.38, 9.17], "Nb12": [10.72, 11.57, 2.55], "Nb13": [5.12, 1.11, 9.78], "Nb14": [1.64, 2.27, 4.47], "Nb15": [2.14, 8.48, 4.59], "Nb16": [8.11, 5.39, 8.42], "Nb17": [1.86, 1.75, 8.07], "Nb18": [5.87, 4.78, 1.79], "Nb19": [5.63, 8.73, 5.91], "Nb20": [1.47, 5.82, 3.43], "Nb21": [4.78, 4.15, 8.22], "Nb22": [3.64, 6.84, 0.79], "Nb23": [1.7, 0.52, 11.79], "Nb24": [6.46, 5.13, 5.18], "Nb25": [0.69, 5.01, 11.75], "Nb26": [6.64, 7.96, 3.22], "Nb27": [9.17, 11.28, 8.78], "Nb28": [8.69, 2.43, 3.81], "Nb29": [9.97, 0.53, 5.99], "O30": [2.79, 11.34, 1.15], "O31": [0.78, 3.27, 8.57], "O32": [10.88, 1.05, 7.68], "O33": [3.73, 1.15, 11.25], "O34": [7.71, 8.61, 1.93], "O35": [5.5, 10.5, 0.78], "O36": [5.22, 9.15, 3.36], "O37": [7.05, 2.05, 2.93], "O38": [9.3, 6.78, 8.54], "O39": [10.98, 8.51, 11.62], "O40": [3.54, 8.6, 1.35], "O41": [7.61, 10.67, 9.28], "O42": [3.34, 0.56, 8.66], "O43": [4.88, 2.85, 1.57], "O44": [8.71, 8.02, 10.79], "O45": [10.67, 11.26, 4.52], "O46": [3.74, 8.68, 8.97], "O47": [4.46, 7.05, 11.06], "O48": [5.46, 6.65, 2.04], "O49": [0.68, 8.82, 5.71], "O50": [0.25, 0.19, 0.81], "O51": [9.5, 3.63, 2.65], "O52": [5.95, 8.1, 7.56], "O53": [1.2, 4.05, 4.24], "O54": [2.27, 4.12, 11.06], "O55": [5.87, 1.33, 8.02], "O56": [7.53, 4.72, 1.22], "O57": [9.52, 0.96, 10.0], "O58": [4.6, 4.92, 0.31], "O59": [10.79, 3.33, 11.17], "O60": [5.64, 4.2, 3.63], "O61": [5.65, 6.83, 4.95], "O62": [2.4, 6.55, 4.9], "O63": [10.42, 2.09, 4.99], "O64": [6.57, 4.01, 8.55], "O65": [7.74, 6.12, 3.52], "O66": [3.76, 8.74, 5.72], "O67": [7.66, 5.62, 6.64], "O68": [9.22, 3.83, 8.86], "O69": [1.75, 1.43, 6.16], "O70": [8.4, 0.6, 7.42], "O71": [2.17, 2.29, 0.83], "O72": [9.35, 0.8, 2.59], "O73": [4.86, 10.95, 9.82], "O74": [3.19, 3.01, 7.8], "O75": [5.92, 10.69, 6.22], "O76": [4.64, 3.03, 10.05], "O77": [1.69, 10.52, 7.75], "O78": [6.51, 0.75, 10.94], "O79": [1.98, 6.66, 0.03], "O80": [2.07, 10.57, 10.63], "O81": [9.48, 6.91, 1.29], "O82": [2.92, 5.59, 2.27], "O83": [1.12, 1.07, 3.18], "O84": [2.67, 10.02, 3.59], "O85": [4.35, 5.82, 8.65], "O86": [4.84, 0.18, 3.02], "O87": [6.87, 6.36, 9.53], "O88": [1.31, 7.75, 3.05], "O89": [8.31, 10.37, 0.1], "O90": [0.3, 5.17, 1.65], "O91": [8.21, 0.77, 5.09], "O92": [1.15, 1.26, 10.05], "O93": [5.22, 4.37, 6.32], "O94": [7.29, 8.69, 4.86], "O95": [10.28, 9.82, 2.03], "O96": [6.2, 8.87, 10.42], "O97": [3.42, 2.43, 4.03], "O98": [10.58, 6.01, 3.82], "O99": [10.81, 5.98, 10.52], "O100": [10.35, 9.77, 9.21], "O101": [9.87, 10.46, 6.92], "O102": [5.71, 1.64, 5.25], "O103": [7.9, 3.68, 4.92], "O104": [0.57, 7.92, 8.5], "Hf105": [5.19, 1.92, 3.35]}}, "gap_in_hse06_ev": 4.3, "gap_in_r2scan_ev": 3.21, "levels": [{"charges": "0/−1", "above_valence_edge_in_hse06_ev": 0.7, "below_conduction_edge_in_hse06_ev": 3.6, "above_valence_edge_in_r2scan_ev": 0.01, "notes_on_hse06": ["Here the spin changes on the atoms beside the Hf, and hardly on the Hf itself."]}, {"charges": "−1/−2", "above_valence_edge_in_hse06_ev": 4.21, "below_conduction_edge_in_hse06_ev": 0.09, "above_valence_edge_in_r2scan_ev": 3.27, "notes_on_hse06": ["Here a carrier lies mainly on the film's atoms beyond the defect's first neighbours at charge −2, in a trap that the film has anyway or that the defect made."]}], "vertical_levels": [{"from_charge": "0", "to_charge": "−1", "above_valence_edge_in_hse06_ev": 2.42, "below_conduction_edge_in_hse06_ev": 1.88}], "states_in_hse06": [{"charge": "0", "unpaired_electrons": 1, "carriers": "on or beside the defect", "lowest_of_the_charges_tried_at_fermi_levels": "below 0.70 eV", "formation_energy_in_r2scan_ev": 0.31, "bonds_of_the_added_Hf": "O at 1.94, O at 1.97, O at 2.04, O at 2.10, O at 2.15, O at 2.26 Å", "atoms_with_most_spin": [{"atom": "O37", "spin": 0.86, "from_the_added_atom_angstrom": 2.1, "bonds": "Nb at 2.03, Hf at 2.15 Å"}], "other_minima": [{"uncorrected_energy_over_this_in_hse06_ev": -0.36, "unpaired_electrons": 1, "carriers": "some trapped elsewhere in the film"}, {"uncorrected_energy_over_this_in_hse06_ev": 0.23, "unpaired_electrons": 1}, {"uncorrected_energy_over_this_in_hse06_ev": 0.28, "unpaired_electrons": 1}], "unpaired_electrons_tried_in_either_method": [1], "starts": {"HSE06": 4, "r²SCAN": 9}, "largest_force_ev_per_angstrom": 0.04, "relaxed_positions_of_atoms_that_moved_over_0.15_angstrom": {"Nb28": [8.88, 2.49, 3.93], "O32": [10.93, 0.88, 7.62], "O37": [7.16, 2.21, 2.88], "O86": [4.94, 0.06, 3.02], "O104": [0.45, 7.84, 8.42]}}, {"charge": "−1", "unpaired_electrons": 0, "lowest_of_the_charges_tried_at_fermi_levels": "above 0.70 eV and below 4.21 eV", "formation_energy_in_r2scan_ev": 0.32, "correction_included_in_hse06_ev": -0.05, "bonds_of_the_added_Hf": "O at 1.95, O at 2.01, O at 2.04, O at 2.06, O at 2.10, O at 2.30 Å", "unpaired_electrons_tried_in_either_method": [0], "starts": {"HSE06": 1, "r²SCAN": 7}, "largest_force_ev_per_angstrom": 0.01}, {"charge": "−2", "unpaired_electrons": 1, "carriers": "some trapped elsewhere in the film", "lowest_of_the_charges_tried_at_fermi_levels": "above 4.21 eV", "formation_energy_in_r2scan_ev": 3.59, "correction_included_in_hse06_ev": -0.03, "bonds_of_the_added_Hf": "O at 1.97, O at 2.02, O at 2.04, O at 2.07, O at 2.07, O at 2.26 Å", "atoms_with_most_spin": [{"atom": "Nb18", "spin": 0.75, "from_the_added_atom_angstrom": 3.3, "bonds": "O at 1.77, O at 2.01, O at 2.06, O at 2.06, O at 2.17 Å"}], "unpaired_electrons_tried_in_either_method": [1], "starts": {"HSE06": 2, "r²SCAN": 8}, "largest_force_ev_per_angstrom": 0.045, "relaxed_positions_of_atoms_that_moved_over_0.15_angstrom": {"Nb18": [6.02, 4.64, 1.66], "Nb22": [3.76, 6.84, 0.88], "O56": [7.72, 4.78, 1.19]}}], "notes_on_the_results": {"warnings": ["A later check found that this learned potential's quench tends to leave Nb₂O₅ too open. We haven't tested how that affects the defects."]}}